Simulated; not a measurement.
{"material": "amorphous Al₆₀La₂₄Ca₁₆ oxide", "nominal_atomic_percent": {"Al": 24.79, "Ca": 6.61, "La": 9.92, "O": 58.68}, "how_its_cells_were_made": "The learned potential PET-MAD-S 1.6 cooled 6 melts of about 101 atoms (starting temperature 3200 to 3900 K) at 70 to 86 K/ps, with its pressure corrected to DFT's, to 45% of their starting temperature, and then to 300 K in a few ps. VASP, in r²SCAN+rVV10 without spin, then relaxed each glass's atoms and volume at 0 K. Springs kept the hot anions from pairing. So fast a quench leaves more disorder than a real glass has, and the composition may really crystallise or unmix.", "cell": "Number 4 of 6. One cell's values scatter about the glass's.", "atoms_in_the_cell": {"Al": 26, "Ca": 7, "La": 10, "O": 61}, "structure": {"method": "A learned potential's quench, last relaxed in r²SCAN+rVV10 by our DFT code.", "cubic_cell_side_angstrom": 11.206, "positions_angstrom": {"Al": [[2.78, 9.62, 6.38], [8.6, 10.75, 7.71], [5.09, 2.29, 4.37], [0.45, 4.05, 6.2], [6.06, 4.38, 6.96], [8.97, 5.63, 2.6], [3.12, 3.06, 0.49], [4.74, 8.47, 8.12], [3.9, 9.1, 10.9], [1.12, 9.68, 4.05], [7.13, 9.13, 2.27], [6.97, 7.16, 6.88], [0.49, 6.53, 4.1], [3.22, 2.96, 6.85], [7.61, 0.51, 3.58], [7.52, 1.73, 8.05], [5.01, 7.76, 4.39], [6.13, 5.13, 3.71], [9.91, 8.91, 1.18], [9.67, 5.88, 8.02], [5.31, 2.77, 1.54], [8.54, 2.71, 1.88], [10.46, 0.32, 2.4], [9.79, 4.55, 10.83], [1.91, 9.17, 1.27], [1.61, 3.99, 9.33]], "Ca": [[4.55, 5.68, 9.31], [2.92, 4.78, 3.55], [6.96, 3.83, 10.44], [11.16, 1.69, 10.95], [2.18, 1.25, 3.48], [5.4, 6.92, 1.37], [4.48, 10.65, 2.23]], "La": [[10.95, 9.23, 9.27], [8.76, 3.18, 5.39], [0.29, 0.63, 6.82], [2.97, 0.37, 9.32], [1.76, 6.73, 7.35], [5.76, 10.44, 5.72], [1.11, 6.07, 0.66], [9.33, 8.57, 4.97], [7.18, 11.15, 10.98], [7.58, 7.52, 9.94]], "O": [[9.91, 5.55, 1.08], [1.6, 9.07, 7.55], [4.64, 8.04, 9.8], [9.92, 9.9, 6.94], [6.53, 7.69, 5.29], [4.54, 3.81, 7.62], [6.28, 5.93, 10.82], [0.64, 8.15, 4.79], [6.98, 1.77, 9.66], [0.6, 0.36, 9.14], [3.8, 1.79, 1.62], [1.69, 3.84, 7.51], [4.49, 0.65, 4.13], [4.7, 6.18, 3.69], [9.19, 3.01, 0.28], [7.21, 5.97, 2.62], [8.78, 8.59, 2.53], [9.87, 10.69, 0.94], [3.61, 3.02, 5.11], [6.95, 0.18, 7.41], [4.7, 10.66, 10.99], [3.44, 8.22, 1.15], [6.81, 1.75, 4.58], [0.12, 4.03, 10.22], [9.96, 6.34, 3.89], [7.85, 10.38, 4.68], [2.33, 2.58, 10.19], [3.84, 8.78, 5.2], [4.08, 10.04, 7.57], [1.58, 6.35, 2.81], [8.87, 5.24, 9.51], [2.15, 9.66, 10.75], [11.02, 6.88, 8.56], [4.76, 3.65, 0.12], [2.34, 5.53, 9.65], [8.76, 3.93, 3.1], [6.37, 5.83, 7.85], [6.46, 8.59, 7.79], [6.93, 2.28, 1.31], [9.63, 8.11, 10.87], [2.18, 10.16, 2.69], [1.19, 5.35, 5.27], [0.05, 2.56, 5.42], [0.38, 8.42, 1.44], [6.56, 4.59, 5.29], [9.04, 1.31, 2.91], [1.85, 10.69, 5.32], [5.62, 8.75, 3.07], [8.7, 7.04, 7.08], [0.54, 1.37, 1.9], [3.93, 7.09, 7.44], [9.19, 1.28, 7.52], [10.16, 4.62, 6.89], [5.29, 3.6, 3.1], [8.61, 10.17, 9.35], [10.79, 10.48, 3.78], [6.86, 10.91, 2.22], [6.77, 8.73, 0.6], [2.27, 4.21, 1.43], [7.32, 3.24, 7.3], [2.71, 1.36, 7.3]]}}, "density": {"method": "The volume that VASP's r²SCAN+rVV10 gave after the learned potential's quench.", "known_error": "It was 4% from the measured density (root mean square) in 45 oxide glasses and dense films.", "g_per_cm3": 3.95}, "thermal_conductivity": {"method": "Calculated by the harmonic theory of Allen and Feldman, in r²SCAN+rVV10 without spin, by our plane-wave PAW DFT code. That relaxed the cell's atoms again at its volume, to 0.003 eV/Å, and found its force constants by perturbation theory, at 500 eV and Γ. They were interpolated to 4×4×4 wavevectors, with the long-ranged forces of the Born charges. A mode's diffusivity sums its couplings to the others by the heat flux, and we gave that sum's delta function a Gaussian's standard deviation of 1.1 meV, which is four spacings of the lower half of the modes. The modes have Bose–Einstein statistics, and the structure is frozen at every temperature. Anharmonicity, the long free paths of sound waves, any electrons' heat and a film's interfaces are left out.", "known_error": "It usually reads low, and it failed its check on films. For about 55 bulk oxide glasses at room temperature, it gave a median 0.8 of the measured value, and 0.65 to 1.1 for eight in ten. About a quarter of those were measured as diffusivities, which we multiplied by our own heat capacities. For 19 oxide and nitride films the median was 0.8 too, but that range was 0.5 to 1.6, and it predicted the changes between one laboratory's films no better than assuming none. In–Zn and In–Ga–Zn oxides read 0.45 to 0.75, and no oxide of Hf or Zr could be checked. Other temperatures are nearly unchecked, and the cold values can be much lower still, as Si₃N₄'s was at 100 K.", "at_300_k_w_per_m_k": 0.876, "along_x_y_and_z_at_300_k_w_per_m_k": [0.936, 0.827, 0.866], "by_temperature_w_per_m_k": {"100 K": 0.421, "150 K": 0.601, "200 K": 0.726, "250 K": 0.814, "300 K": 0.876, "400 K": 0.955, "500 K": 1.0, "600 K": 1.03}}, "dielectric_response": {"method": "Perturbation theory in r²SCAN+rVV10 by our DFT code, on a shifted 2×2×2 mesh, with the ions' part from the harmonic modes at Γ. One soft mode can dominate that part in a cell.", "known_error": "These weren't themselves checked against measurements. In 356 oxide cells both constants were a median 2% above those of a method in VASP, whose static constant erred by about 25% against measured oxides. That one was 1.6 to 1.8 times too high for five of nine films with much La or Zr, and only 0.4 to 0.6 of the four highest measured constants, those of Nb₂O₅, SrTa₂O₆, LaLuO₃ and a bismuth borate.", "electronic_dielectric_constant": 3.18, "static_dielectric_constant": 11.9, "mean_born_charges_e": {"Al": 2.59, "Ca": 2.41, "La": 3.9, "O": -2.02}}, "run_times": ["r²SCAN+rVV10 relaxation, perturbation theory with a field and Allen–Feldman sums in our DFT code (104 atoms): 521 s on 16 vCPUs (AMD EPYC)."]}